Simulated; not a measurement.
{"formula": "ScMg2Co", "space_group": "P4mm", "property": "magnetocrystalline anisotropy and orbital moments", "method": {"name": "r²SCAN with spin–orbit coupling, in the projected form, by second variation, summed by tetrahedra", "program": "dft", "known_error": "On 20 ferromagnetic metals in our tests, given their measured structures and orders, it had the measured easy direction for 16 and the anisotropy constant within a factor of two for 10, but another order can reverse its sign. r²SCAN has no unique form for spins that can tilt. On 60 random magnets with small cells, in the DFT code but with smearing, older PAW data and coarser k-meshes, the spin–orbit part in its multicollinear form, which we trust less, differed from the projected form's by a median of 21%, and had the other sign for 6. In the projected form, second variation came within 10% of self-consistent runs for 56 of the 58 of those that had both."}, "notes": ["The anisotropy is for 0 K, and includes the dipolar energy. We haven't tested the orbital moments against measurements.", "An element's sites are numbered as they come in the structure.", "The remaining notes are on the crystal's structure and ground state.", "r²SCAN puts the magnetic metals Cr, Fe and Co too low in energy beside many of their compounds, so one that has been made can seem unstable, most of all where that element is among its competing phases.", "r²SCAN can give a metal moments that are too large, or that the real one lacks, and can choose the wrong order."], "values": {"anisotropy_constant_MJ_per_m3": -0.13, "anisotropy_energy_meV_per_magnetic_atom": -0.061, "easy_plane_at_right_angles_to": "c", "direction_is_clear_of_the_k_point_error": true, "spin_magnetisation_T": 0.09, "orbital_moments_μB": {"spins along c": {"Sc": -0.008, "Co": 0.046}, "spins along a": {"Sc": -0.006, "Co": 0.055}}}, "structure": {"cell": {"a": 3.164, "c": 7.632}, "sites": [["Sc", "1a", 0, 0, 0], ["Mg", "1a", 0, 0, 0.3884], ["Mg", "1b", 0.5, 0.5, 0.6817], ["Co", "1b", 0.5, 0.5, 0.1855]], "relaxed_in": "r²SCAN", "starting_structure": "a calculated one from the Alexandria database"}, "ground_state": {"method": "r²SCAN", "program": "dft", "energy_above_hull_meV_per_atom": 76, "magnetic_order": "ferromagnetic"}, "notes_on_the_results": {"notes": ["Spin–orbit coupling is added to the collinear state by second variation. In r²SCAN the spin moments within atomic spheres are Sc −0.27, Mg1 −0.05, Co 1.34 μB.", "The spins lie in the plane at right angles to c. Along c they cost 0.061 meV per magnetic atom more, so K = −0.128 MJ/m³, to within about 0.042 from the k-points and how they are summed.", "In meV per magnetic atom, the energy along a less that along c is made of −0.052 from spin–orbit coupling in second variation with smearing, −0.002 from removing the smearing and −0.007 from the dipolar fields between the atoms (without a sample's shape). Half the change in each element's spin–orbit energy is Sc +0.001, Mg +0.000, Co −0.053. That splits what two elements cause together equally between them, and would add up to the first part if second order were exact.", "Orbital moments are means over a site's atoms, projected on orthogonalised (Löwdin) atomic orbitals, in second variation, and positive where parallel to the atom's spin.", "The anisotropy field 2|K|/M would be 3.61 T, but no field, magnetic hardness or energy product is given as a value where μ₀M is under 0.2 T.", "The dipolar part is summed over the spin density of the run without spin–orbit coupling. It leaves out each atom's field on itself, taking an atom to be all the points that lie nearest to it. With touching spheres as the atoms, it would be −0.006 meV per magnetic atom, in place of −0.007.", "In its projected form, r²SCAN sees the spin density only along the direction that is being tested, so a tilt of the spins away from that direction has no exchange field.", "The finest k-mesh has 13,122 points. The directions' energies are summed on it by tetrahedra, which have no smearing but converge more slowly with the k-mesh. The density, the spin and orbital moments and the elements' shares have a Gaussian smearing of 0.1 eV. The PAW data and the cutoff, of 561 eV, are the defaults of the DFT code."]}, "run_times": {"this_property": ["r²SCAN single point (4 atoms, 486 k-points, spin-polarised): 13 s on 4 vCPUs (Intel Xeon).", "NumPy and SciPy, dipolar sum over the spin density: 1 s on 4 vCPUs (Intel Xeon).", "r²SCAN single point with force-theorem magnetic anisotropy, continued from the converged state, 2 runs (4 atoms, 486 k-points, spin-polarised): 90 s (3,888-point k-mesh for the non-self-consistent bands) and 3.0 min (13,122-point k-mesh for the non-self-consistent bands) on 4 vCPUs (Intel Xeon).", "Together these used 19 vCPU-minutes."]}}